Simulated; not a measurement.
{"formula": "Y2RhAu3Ga4", "space_group": "P-4m2", "property": "relaxed structure and formation energy", "method": {"name": "r²SCAN", "program": "our DFT code", "known_error": "On alloys and other crystals with few anions or none in our tests, it missed measured formation enthalpies by 0.05 eV per atom and volumes by 1.5% on average. Its competing phases and elements may have used any of our builds. Put on one zero, their energies agreed within 0.13 meV per atom in nine of ten, but about one magnetic run in fifty ended in another state."}, "notes": ["A learned potential took the relaxation's first steps, and DFT finished it. No distortion of lower symmetry was looked for, except any that an order of spins or orbitals brings, so the crystal may be unstable against one.", "The values with spin–orbit coupling rest on a further run, with no atom moved. All the others leave it out. In our tests on six compounds, our DFT code and VASP differed by 0.01 eV per atom on average in the coupling's effect on the formation energy.", "The hull is built from a list of measured and predicted phases of these elements, in the same method. Most of those were relaxed by a learned potential and then loosely by DFT, which in a few left the potential's cell as it was.", "In our tests the cohesive energies of 22 transition metals missed by 0.4 eV per atom on average, and a compound carries its elements' errors in proportion.", "The states at the Fermi level are averaged over about 0.1 eV.", "A label such as Au1 counts that element's sites, in the structure's order.", "The formation energy is relative to hcp Y (ferromagnetic in r²SCAN, unlike the real metal; the moments lower that metal by about 40 meV per Y atom), fcc Rh, fcc Au and α-Ga.", "Our list of phases has no other structure of this formula, so none was compared."], "structure": {"cell": {"a": 4.124, "c": 11.104}, "sites": [["Y", "2g", 0, 0.5, 0.245], ["Rh", "1a", 0, 0, 0], ["Au", "1b", 0.5, 0.5, 0], ["Au", "2g", 0, 0.5, 0.6444], ["Ga", "1c", 0.5, 0.5, 0.5], ["Ga", "1d", 0, 0, 0.5], ["Ga", "2g", 0, 0.5, 0.8683]], "relaxed_in": "r²SCAN", "before_relaxation": {"source": "a calculated one from the Alexandria database", "space_group": "P-4m2", "cell": {"a": 4.163, "c": 11.21}, "sites": [["Y", "2g", 0, 0.5, 0.2431], ["Rh", "1a", 0, 0, 0], ["Au", "1b", 0.5, 0.5, 0], ["Au", "2g", 0, 0.5, 0.6453], ["Ga", "1c", 0.5, 0.5, 0.5], ["Ga", "1d", 0, 0, 0.5], ["Ga", "2g", 0, 0.5, 0.8689]]}}, "values": {"formation_energy_eV_per_atom": -0.715, "energy_above_hull_meV_per_atom": 48, "cohesive_energy_eV_per_atom": 4.25, "band_gap_eV": 0.0, "states_at_fermi_level_per_eV_per_atom": 0.43, "unenhanced_sommerfeld_coefficient_mJ_per_K2_per_mol_of_atoms": 1.0, "density_g_per_cm3": 10.12, "volume_Å3_per_atom": 18.89, "magnetic_order": "none", "formation_energy_with_spin_orbit_eV_per_atom": -0.742, "band_gap_with_spin_orbit_eV": 0.0, "states_at_fermi_level_with_spin_orbit_per_eV_per_atom": 0.42, "dimensions_of_bonding": 3, "is_polar": false, "nearest_neighbours_Å": {"Au–Ga": 2.49, "Rh–Ga": 2.53, "Y–Au": 3.16}, "neighbours": {"Y": "6 Au (4 at 3.16 and 2 at 3.41 Å), 8 Ga (4 at 3.18 and 4 at 3.50 Å) and 2 Rh at 3.41 Å", "Rh": "4 Ga at 2.53 Å, 4 Au at 2.92 Å and 4 Y at 3.41 Å [distorted cuboctahedron]", "Au1": "4 Ga at 2.53 Å, 4 Rh at 2.92 Å and 4 Y at 3.41 Å [distorted cuboctahedron]", "Au2": "5 Ga (1 at 2.49 and 4 at 2.61 Å) and 4 Y at 3.16 Å", "Ga1 and Ga2": "4 Au at 2.61 Å, 4 Ga at 2.92 Å and 4 Y at 3.50 Å [distorted cuboctahedron]", "Ga3": "3 Au (1 at 2.49 and 2 at 2.53 Å), 2 Rh at 2.53 Å and 4 Y at 3.18 Å"}, "lowest_mixture_of_other_formulas": [{"formula": "Y2Rh3Ga9", "space_group": "Cmcm", "share_of_atoms": 0.467, "formation_energy_eV_per_atom": -0.766, "structure_is_from": "the Materials Project"}, {"formula": "YAu2Ga2", "space_group": "P4/nmm", "share_of_atoms": 0.25, "formation_energy_eV_per_atom": -0.667, "structure_is_from": "OQMD"}, {"formula": "YAu2", "space_group": "I4/mmm", "share_of_atoms": 0.15, "formation_energy_eV_per_atom": -0.919, "structure_is_from": "the Materials Project"}, {"formula": "YAu3", "space_group": "Pmmn", "share_of_atoms": 0.133, "formation_energy_eV_per_atom": -0.759, "structure_is_from": "the Materials Project"}], "energy_above_that_mixture_meV_per_atom": 48}, "notes_on_the_results": {"notes": ["No lower state came from starting with parallel or opposed spins. The first, coarse run had moments, which died in the relaxation."]}, "run_times": {"relaxation_and_ground_state": ["The learned potential PET-MAD, first guess at the structure, which DFT may not use (10 atoms): 12 s on 4 vCPUs (AMD EPYC).", "Our DFT code, r²SCAN single point, 8 runs (10 atoms): from 12 s (196 k-points, light settings) to 24 s (196 k-points, spin-polarised, light settings) on 4 vCPUs (AMD EPYC), summing to 2.4 min.", "Our DFT code, r²SCAN single point, 3 runs (20 atoms, spin-polarised, light settings): from 18 s (100 k-points) to 27 s (128 k-points) on 16 vCPUs (AMD EPYC), summing to 67 s.", "Our DFT code, r²SCAN relaxation, 3 runs (10 atoms): from 17 s (432 k-points, 5 steps) to 24 s (196 k-points, spin-polarised, 7 steps) on 16 vCPUs (AMD EPYC), summing to 62 s.", "Our DFT code, r²SCAN single point with band energies (10 atoms, 256 k-points, bands at 115 k-points): 14 s on 16 vCPUs (AMD EPYC).", "Our DFT code, r²SCAN single point with density of states (10 atoms, 147 k-points, 1,176-point k-mesh for the density of states): 32 s on 4 vCPUs (AMD EPYC).", "Our DFT code, r²SCAN+SOC single point with density of states (10 atoms, 147 k-points, 1,176-point k-mesh for the density of states): 37 s on 16 vCPUs (AMD EPYC).", "Together these used 61 vCPU-minutes."]}}